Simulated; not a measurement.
{"formula": "Ba2GaTe", "space_group": "Cmcm", "property": "Bader charges", "method": {"name": "r²SCAN+rVV10, with Bader's analysis of the density", "program": "our DFT code", "known_error": "In our tests on over 100 crystals, our DFT code's and VASP's mean charges of an element differed by 0.01 e in the median, and by about 0.3 e at most, in perchlorates, where our DFT code's match a calculation with all the electrons."}, "notes": ["Sites are numbered by element in the order of the structure's list, and are given only where an element's atoms differ by 0.05 e or more.", "A Bader charge is not an oxidation state: in a salt it's usually smaller, and in an alloy it also counts how the atoms share the space.", "Our own script averages the atoms' charges, and gives any maximum of the density on a bond between two like atoms of a non-metal or metalloid to those atoms.", "Electrons between the atoms, as in an electride, count as an atom's unless the density has a maximum there.", "The values leave out spin–orbit coupling.", "The remaining notes are on the crystal's structure and ground state.", "r²SCAN+rVV10 can give a metal moments that are too large, or that the real one lacks, and can choose the wrong order."], "caution": "The crystal's structure or ground state is in some doubt; see the notes after the results.", "values": {"mean_charges_e": {"Ba": 1.28, "Ga": -1.15, "Te": -1.42}, "charges_of_unlike_sites_e": {"Ba1": 1.2, "Ba2": 1.37}, "mean_basin_volumes_Å3": {"Ba": 32.0, "Ga": 42.9, "Te": 54.2}}, "structure": {"cell": {"a": 4.91, "b": 27.422, "c": 4.785}, "sites": [["Ba", "4c", 0, 0.0633, 0.25], ["Ba", "4c", 0, 0.3172, 0.25], ["Ga", "4c", 0, 0.4705, 0.25], ["Te", "4c", 0, 0.1897, 0.25]], "relaxed_in": "r²SCAN+rVV10", "starting_structure": "a calculated one from the Alexandria database"}, "ground_state": {"method": "r²SCAN+rVV10", "program": "our DFT code", "energy_above_hull_meV_per_atom": 67, "magnetic_order": "antiferromagnetic"}, "notes_on_the_results": {"notes": ["The remaining notes are on the crystal's structure and ground state.", "Against the structure on which the magnetic orders were first compared, the lowest one's relaxation strains the crystal by up to 2.6% and shifts atoms by up to 0.10 Å.", "The ground state's bands, in r²SCAN+rVV10, touch or overlap only slightly, and that functional can close a real gap."]}, "run_times": {"this_property": ["Our DFT code, r²SCAN+rVV10 single point with Bader charges (16 atoms, 140 k-points, spin-polarised): 1.9 min on 16 vCPUs (AMD EPYC)."]}}